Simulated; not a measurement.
{"formula": "CsNaTiF6", "space_group": "Pbcm", "property": "Bader charges", "method": {"name": "r²SCAN, with Bader's analysis of the density", "program": "our DFT code", "known_error": "In our tests on over 100 crystals, our DFT code's and VASP's mean charges of an element differed by 0.01 e in the median, and by about 0.3 e at most, in perchlorates, where our DFT code's match a calculation with all the electrons."}, "notes": ["A Bader charge is not an oxidation state: in a salt it's usually smaller, and in an alloy it also counts how the atoms share the space.", "Our own script averages the atoms' charges, and gives any maximum of the density on a bond between two like atoms of a non-metal or metalloid to those atoms.", "The remaining notes are on the crystal's structure and ground state.", "The gap of a halide in r²SCAN is typically 25 to 35% too narrow, by our tests."], "structure": {"cell": {"a": 6.591, "b": 10.915, "c": 8.315}, "sites": [["Cs", "4c", 0.1675, 0.25, 0], ["Na", "4d", 0.2964, 0.5697, 0.25], ["Ti", "4d", 0.273, 0.9233, 0.25], ["F", "4d", -0.002, 0.4751, 0.25], ["F", "4d", 0.182, 0.7606, 0.25], ["F", "4d", 0.3601, 0.0882, 0.25], ["F", "4d", 0.4522, 0.3771, 0.25], ["F", "8e", 0.2697, 0.5751, 0.5258]], "relaxed_in": "r²SCAN", "starting_structure": "a calculated one from the Materials Cloud three-dimensional crystals database, as copied in the data set Massive Atomic Diversity"}, "values": {"mean_charges_e": {"Cs": 0.95, "Na": 0.91, "Ti": 2.55, "F": -0.73}, "mean_basin_volumes_Å3": {"Cs": 35.4, "Na": 8.1, "Ti": 6.4, "F": 16.4}}, "ground_state": {"method": "r²SCAN", "program": "our DFT code", "energy_above_hull_meV_per_atom": 0, "magnetic_order": "none"}, "run_times": {"this_property": ["Our DFT code, r²SCAN single point with Bader charges (36 atoms, 72 k-points): 20 s on 16 vCPUs (AMD EPYC)."]}}